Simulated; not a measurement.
{"material": "amorphous Si₈₈H₁₂ at 2.281 g/cm³", "nominal_atomic_percent": {"H": 12.0, "Si": 88.0}, "how_its_cells_were_made": "Learned potentials (NEPs) cooled 6 melts of about 109 atoms (starting temperature 2000 to 2200 K) at 4.7 to 74 K/ps, at the stated density. Of several coolings of each, the amorphous one of lowest energy was annealed by the learned potential PET-MAD. The amorphous ones were 6 from NEP89. VASP, in r²SCAN+rVV10 without spin, then relaxed each glass's atoms at 0 K. Springs hindered gas molecules from forming while it was hot. The density is an input. So fast a quench leaves far more dangling bonds than a real film has, and the composition may really crystallise or unmix.", "cell": "Number 3 of 6. One cell's values scatter about the glass's.", "atoms_in_the_cell": {"H": 14, "Si": 98}, "structure": {"method": "A learned potential's quench, last relaxed in r²SCAN+rVV10 by our DFT code.", "cubic_cell_side_angstrom": 12.628, "positions_angstrom": {"H": [[0.55, 9.79, 0.43], [11.35, 12.52, 11.69], [2.36, 9.9, 0.07], [11.01, 10.97, 2.64], [2.35, 1.21, 1.2], [10.56, 1.26, 1.01], [11.89, 2.61, 2.5], [0.25, 0.08, 3.24], [0.88, 11.71, 11.43], [3.01, 10.92, 2.13], [12.28, 8.22, 4.15], [11.69, 10.01, 4.14], [1.73, 8.14, 3.17], [0.97, 2.71, 0.9]], "Si": [[3.24, 6.77, 0.33], [4.37, 4.71, 0.32], [10.99, 8.68, 8.98], [7.7, 4.72, 4.08], [8.68, 7.86, 12.23], [5.21, 11.24, 9.07], [3.66, 12.55, 10.22], [4.1, 2.14, 9.77], [11.13, 3.89, 2.42], [5.65, 7.76, 3.11], [1.12, 4.49, 4.47], [0.72, 2.74, 7.62], [8.66, 6.3, 6.91], [7.76, 6.74, 2.89], [5.69, 7.01, 10.3], [11.35, 10.25, 5.55], [2.17, 9.21, 9.91], [7.07, 1.11, 4.15], [5.09, 6.15, 6.73], [10.0, 2.83, 11.25], [9.95, 4.24, 4.43], [8.46, 9.54, 9.16], [6.41, 2.69, 9.57], [6.72, 4.55, 12.57], [4.77, 8.37, 1.06], [4.74, 11.78, 12.13], [1.09, 7.59, 6.5], [10.37, 11.25, 11.32], [12.02, 4.81, 7.93], [2.25, 8.13, 4.57], [0.11, 11.82, 8.39], [8.42, 5.91, 0.78], [0.93, 0.51, 4.5], [0.55, 11.51, 6.12], [2.38, 10.18, 5.68], [0.9, 3.07, 12.09], [6.97, 4.87, 6.26], [9.41, 11.52, 5.52], [9.74, 1.99, 7.71], [12.58, 5.67, 2.79], [12.0, 1.32, 8.8], [11.23, 7.19, 3.97], [6.54, 3.06, 2.92], [10.48, 2.31, 5.52], [4.17, 6.74, 4.65], [6.12, 1.48, 6.21], [3.29, 5.01, 7.73], [4.17, 11.36, 4.86], [9.24, 8.42, 3.52], [12.53, 8.51, 0.01], [9.04, 12.35, 7.73], [3.23, 0.74, 4.2], [1.62, 11.46, 10.16], [12.38, 5.11, 12.02], [6.73, 4.91, 10.29], [1.3, 5.37, 6.61], [10.53, 11.03, 9.02], [11.51, 8.21, 6.76], [10.28, 4.48, 0.32], [10.39, 9.32, 0.08], [7.98, 9.71, 5.15], [10.76, 5.94, 5.98], [11.97, 1.57, 11.11], [3.56, 1.47, 2.03], [6.1, 7.69, 8.13], [6.45, 8.49, 11.97], [5.87, 10.02, 3.81], [5.47, 0.67, 1.04], [0.18, 2.51, 5.33], [4.72, 9.38, 7.72], [0.9, 6.57, 0.85], [9.39, 0.82, 4.13], [8.34, 11.74, 1.34], [3.53, 10.34, 0.86], [7.43, 2.89, 7.42], [6.44, 10.61, 10.96], [4.31, 3.61, 2.37], [9.86, 10.19, 2.1], [0.15, 8.22, 10.34], [9.29, 7.53, 10.05], [8.19, 11.98, 11.63], [0.2, 5.92, 9.87], [5.86, 10.68, 6.23], [3.06, 2.72, 7.76], [2.49, 5.47, 9.83], [3.47, 4.43, 4.33], [10.19, 3.81, 9.12], [3.05, 3.65, 11.25], [4.01, 2.41, 5.66], [7.28, 2.33, 0.79], [8.67, 5.56, 9.12], [7.93, 1.66, 11.18], [6.69, 12.32, 7.62], [9.29, 1.17, 1.79], [2.51, 8.97, 7.66], [6.49, 11.98, 2.66], [3.42, 7.37, 10.71], [8.04, 8.48, 7.14]]}}, "density": {"method": "It's an input.", "g_per_cm3": 2.28}, "pressure": {"method": "The static pressure at that density, in r²SCAN+rVV10 by our DFT code.", "known_error": "It was within 1.5 GPa of VASP's in 19 films. It depends on the quench, and isn't a prediction of a deposited film's stress.", "gpa": 3.2}, "thermal_conductivity": {"method": "Calculated by the harmonic theory of Allen and Feldman, in r²SCAN+rVV10 without spin, by our plane-wave PAW DFT code. That relaxed the cell's atoms again at its volume, to 0.003 eV/Å, and found its force constants by perturbation theory, at 500 eV and the k-point (¼, ¼, ¼). They were interpolated to 4×4×4 wavevectors. The long-ranged forces of the Born charges are left out in this cell, where the filled and empty levels at that k-point, which may be a defect's, lie within 0.5 eV, and the levels there are smeared by 0.05 eV. A mode's diffusivity sums its couplings to the others by the heat flux, and we gave that sum's delta function a Gaussian's standard deviation of 1.1 meV, which is four spacings of the lower half of the modes. The modes have Bose–Einstein statistics, and the structure is frozen at every temperature. Anharmonicity, the long free paths of sound waves, any electrons' heat and a film's interfaces are left out.", "known_error": "It failed its check, and can read far too low. For 17 films of silicon nitride, silicon and carbon at room temperature, it gave a median 0.7 of the measured value, and 0.4 to 1.0 for eight in ten. It told them apart no better than one constant does. Hydrogenated silicon came out at a third of the measured value, and a bulk diamond-like carbon at under a tenth. Three carbon films read 0.8 to 1.5 at room temperature, and 0.4 to 0.9 at 100 K.", "cautions": ["Some of these results are doubtful; see the notes after them."], "at_300_k_w_per_m_k": 0.685, "along_x_y_and_z_at_300_k_w_per_m_k": [0.706, 0.71, 0.638], "by_temperature_w_per_m_k": {"100 K": 0.415, "150 K": 0.54, "200 K": 0.613, "250 K": 0.657, "300 K": 0.685, "400 K": 0.716, "500 K": 0.731, "600 K": 0.74}, "notes_on_the_results": {"cautions": ["In this cell, halving or doubling the Gaussian changes the value at 100 K by 10%."]}}, "run_times": ["r²SCAN+rVV10 relaxation, perturbation theory and Allen–Feldman sums in our DFT code (112 atoms): 1,653 s on 16 vCPUs (AMD EPYC)."]}